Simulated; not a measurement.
{"material": "Pm-3m MgAg(100) on Pm-3n Nb₃Ge(100)", "family": "joints between two conductors", "design": {"substrate": "Nb3Ge", "film": "MgAg", "fit": 1}, "method": "One abrupt interface between two stoichiometric slabs in vacuum, at 0 K, with the film strained to the substrate. Indices are on the axes of each space group's standard setting. Each crystal was relaxed beforehand in r²SCAN+rVV10 in VASP. The learned potential PET-MAD ranked its faces and endings, and with D3 chose the arrangement, and but for magnetic metals and some other magnets set the film's thinning and inner displacements and each slab's far face, which DFT holds as they are. r²SCAN+rVV10 in our DFT code (PAW, 480 eV, dipole correction) relaxed up to 6 Å on each side of the interface, and the same atoms of each slab alone, for up to three pairs of endings. The values are those of the pair with the highest work of separation less the cost of its two cuts, which is the potential's less what the bare slabs gain in DFT.", "check_against_measurements": {"summary": "The works were compared with published values for 30 pairs. The 6 pairs of solid elements, whose values rest on estimated surface energies, were 0.27 J/m² off (root mean square), but the 24 of a metal on a carbide, nitride or boride, mostly measured as liquid drops and then raised by 28% (the median by which the solid metals' calculated surface energies exceed their liquids' measured surface tensions), were 1.3 J/m² too high on average, and their differences hardly beat predicting none (1.15 against 1.26 J/m²). The work functions of 41 faces, nearly all of elements, were 0.31 eV off, and 0.11 eV too low on average. Works between other compounds, and the distance, are unchecked. About a fifth of the library was added after this comparison: most of its magnets, ordered alloys and semimetals, every crystal of over 24 atoms, and those with Pr, Nd or a noble gas.", "properties": {"work of separation": {"bar": "missed, with an error in a change of 1.18 J/m², against a bar of 0.45 and 1.44 for predicting no change", "least_change_taken_as_resolved": "1.45 J/m²"}, "contact potential": {"bar": "missed, with an error in a change of 0.41 eV, against a bar of 0.30 and 0.82 for predicting no change", "least_change_taken_as_resolved": "0.45 eV"}}}, "warnings": ["Nothing tests how far the two crystals would react in time, or whether this interface could be grown. Other faces, endings or oxygen contents can give very different values."], "caution": "Some of these results are doubtful; see the notes after them.", "substrate": {"formula": "Nb3Ge", "space_group": "Pm-3n", "lattice_lengths_A": [5.134, 5.134, 5.134], "face": "(100)", "cells_in_the_ending": 1, "outer_planes_before_relaxing": "Nb, Nb₂Ge at 1.3 Å, Nb at 2.6 Å", "on_the_relaxed_bare_face": "each element's outermost atom lies at a depth of 0.0 Å for Nb and 1.2 Å for Ge", "bare_work_function_eV": 3.67}, "film": {"formula": "MgAg", "space_group": "Pm-3m", "lattice_lengths_A": [3.286, 3.286, 3.286], "face": "(100)", "cells_in_the_ending": 1, "outer_planes_before_relaxing": "Ag, Mg at 1.6 Å", "on_the_relaxed_bare_face": "each element's outermost atom lies at a depth of 0.0 Å for Ag and 1.6 Å for Mg", "note": "The lattice lengths are the unstrained crystal's, and the bare levels the strained film's.", "bare_work_function_eV": 4.24}, "fit": "5 cells of MgAg(100) on 2 of Nb₃Ge(100), with [02-1] along [011], in 52.7 Å² and 80 atoms; the film is strained by −1.2% and −1.2% in the plane and +1.9% along its normal", "values": {"work_of_separation_J_per_m2": 2.62, "shortest_distance_across_A": 2.55, "contact_potential_eV": 0.57}, "standard_errors": {"work_of_separation_J_per_m2": 0.02, "contact_potential_eV": 0.19, "shortest_distance_across_A": 0.11}, "definitions": {"work_of_separation_J_per_m2": "The energy to part the interface into two relaxed slabs, with the film still strained.", "shortest_distance_across_A": "The shortest distance between an atom of the substrate and one of the film.", "contact_potential_eV": "The film's work function less the substrate's, on the bare faces that join.", "standard_errors": "Rough allowances for tied endings, a field in a slab, charge in r²SCAN's bands or a semimetal's gap on the k-mesh. They aren't statistical, and leave out the method's own error."}, "search": ["the learned potential PET-MAD, with D3's dispersion, relaxed 32 placings of 4 pairs of endings, and has a work of separation of 2.88 J/m² for this one", "Nb₃Ge ends, before relaxing and in one cell of its face, in Nb, Nb₂Ge at 1.3 Å, Nb at 2.6 Å", "MgAg ends, before relaxing and in one cell of its face, in Ag, Mg at 1.6 Å"], "other_endings": ["in the same DFT with Nb₃Ge ending in Nb₂Ge, Nb at 1.3 Å, Nb₂Ge at 2.6 Å, which ranks 0.05 J/m² behind: contact potential +0.20 eV and work of separation 2.58 J/m², with a bare work function of 4.04 eV for Nb₃Ge and Ag–Ge nearest across (its joined cell's furthest atom, of Ag, moved 0.69 Å)", "in the same DFT with MgAg ending in Mg, Ag at 1.6 Å, which ranks 0.45 J/m² behind: contact potential −0.17 eV and work of separation 2.16 J/m², with a bare work function of 3.50 eV for MgAg and Mg–Ge nearest across (its joined cell's furthest atom, of Mg, moved 1.90 Å; less sure, for a rearranged joined cell)", "another pair of endings ties with the first, in this ranking or in the potential's alone, so its values could have come first"], "bonding": "shortest distance across 2.55 Å (Ag–Ge, the film's atom first); contacts within 1.17 times their covalent radii and 0.7 Å of both atoms' shortest: Ag–Ge 3.8 per nm² at 2.55–2.87 Å, Ag–Nb 32.3 per nm² at 2.75–3.35 Å, Mg–Nb 7.6 per nm² at 3.03–3.41 Å", "structure": {"cell_A": [[5.134, 5.134, 0.0], [-5.134, 5.134, 0.0], [0.0, 0.0, 38.4]], "symbols": "Nb Nb Ge Nb Nb Nb Ge Nb Nb Nb Ge Nb Nb Nb Ge Nb Nb Nb Ge Nb Nb Nb Ge Nb Nb Nb Ge Nb Nb Nb Ge Nb Nb Nb Ge Nb Nb Nb Ge Nb Mg Ag Mg Ag Mg Ag Mg Ag Mg Ag Mg Ag Mg Ag Mg Ag Mg Ag Mg Ag Mg Ag Mg Ag Mg Ag Mg Ag Mg Ag Mg Ag Mg Ag Mg Ag Mg Ag Mg Ag", "substrate_atoms": 40, "positions_from_the_learned_potential_A": [[-3.9, 5.13, 7.03], [-1.23, 5.14, 7.04], [2.57, 2.57, 7.02], [0.0, 2.57, 8.02], [-2.57, 6.41, 9.45], [2.57, 3.85, 9.45], [0.0, 10.27, 9.52], [-0.0, 2.57, 10.7], [-3.85, 5.13, 12.01], [-1.28, 5.13, 12.01], [2.57, 2.57, 12.01], [-0.0, 2.57, 13.29], [-2.57, 6.42, 14.58], [2.57, 3.86, 14.59], [5.13, 5.13, 14.56], [0.02, 2.58, 15.91], [-3.9, 5.11, 17.13], [-1.27, 5.13, 17.08], [2.57, 2.58, 17.04], [0.08, 2.59, 18.41], [1.24, 5.13, 7.03], [3.9, 5.14, 7.04], [-2.56, 2.57, 7.02], [0.0, 7.7, 8.02], [2.57, 6.41, 9.45], [-2.57, 3.85, 9.45], [0.0, 5.13, 9.52], [-0.0, 7.7, 10.7], [1.28, 5.13, 12.01], [3.85, 5.13, 12.01], [2.57, 7.7, 12.01], [0.0, 7.7, 13.29], [2.57, 6.41, 14.55], [-2.57, 3.86, 14.58], [0.0, 5.14, 14.55], [-0.03, 7.7, 15.95], [1.26, 5.14, 17.14], [3.91, 5.15, 17.16], [2.57, 7.64, 16.97], [-0.06, 7.69, 18.46], [-0.12, 0.33, 31.38], [0.91, 8.55, 29.8], [-0.12, 0.33, 28.1], [0.91, 8.54, 26.47], [-0.12, 0.33, 24.8], [0.83, 8.59, 23.14], [0.35, 9.88, 20.43], [-2.6, 3.57, 19.3], [-2.17, 4.44, 31.38], [-1.15, 2.39, 29.8], [-2.17, 4.44, 28.1], [-1.15, 2.38, 26.47], [-2.17, 4.44, 24.8], [-1.11, 2.38, 23.34], [-2.04, 4.38, 21.71], [-1.09, 1.7, 20.72], [-1.15, 7.52, 31.38], [-0.12, 5.47, 29.8], [-1.15, 7.52, 28.1], [-0.12, 5.46, 26.47], [-1.15, 7.52, 24.8], [-0.01, 5.49, 23.14], [-1.24, 7.48, 21.54], [-0.19, 5.13, 19.81], [1.93, 6.49, 31.38], [2.96, 4.44, 29.8], [1.93, 6.49, 28.1], [2.96, 4.44, 26.47], [1.93, 6.49, 24.8], [3.16, 4.78, 22.72], [1.53, 6.69, 21.15], [2.72, 4.3, 19.71], [0.91, 3.41, 31.38], [-3.2, 6.49, 29.8], [0.91, 3.41, 28.1], [-3.2, 6.49, 26.47], [0.91, 3.41, 24.8], [-3.36, 6.35, 23.09], [0.96, 3.3, 21.52], [-2.7, 6.47, 19.51]], "relaxed_positions_A": [[-3.9, 5.13, 7.03], [-1.23, 5.14, 7.04], [2.57, 2.57, 7.02], [0.0, 2.57, 8.02], [-2.57, 6.41, 9.45], [2.57, 3.85, 9.45], [0.0, 10.27, 9.52], [-0.0, 2.57, 10.7], [-3.85, 5.13, 12.01], [-1.28, 5.13, 12.01], [2.57, 2.57, 12.01], [-0.0, 2.56, 13.28], [-2.58, 6.39, 14.54], [2.57, 3.89, 14.54], [5.13, 5.13, 14.57], [0.03, 2.61, 15.91], [-3.9, 5.12, 17.12], [-1.27, 5.12, 17.08], [2.58, 2.58, 17.0], [0.17, 2.6, 18.41], [1.24, 5.13, 7.03], [3.9, 5.14, 7.04], [-2.56, 2.57, 7.02], [0.0, 7.7, 8.02], [2.57, 6.41, 9.45], [-2.57, 3.85, 9.45], [0.0, 5.13, 9.52], [-0.0, 7.7, 10.7], [1.28, 5.13, 12.01], [3.85, 5.13, 12.01], [2.57, 7.7, 12.01], [0.0, 7.71, 13.28], [2.57, 6.39, 14.54], [-2.58, 3.88, 14.56], [-0.0, 5.14, 14.55], [-0.03, 7.69, 15.92], [1.26, 5.15, 17.1], [3.91, 5.15, 17.15], [2.56, 7.65, 16.96], [-0.12, 7.74, 18.47], [-0.11, 0.29, 31.42], [0.92, 8.51, 29.83], [-0.11, 0.29, 28.14], [0.92, 8.51, 26.51], [-0.11, 0.29, 24.83], [0.87, 8.55, 23.18], [0.38, 9.83, 20.6], [-2.6, 3.57, 19.29], [-2.17, 4.4, 31.42], [-1.14, 2.35, 29.83], [-2.16, 4.4, 28.14], [-1.14, 2.35, 26.51], [-2.16, 4.4, 24.83], [-1.12, 2.32, 23.33], [-1.97, 4.36, 21.72], [-1.08, 1.66, 20.67], [-1.14, 7.48, 31.42], [-0.11, 5.43, 29.83], [-1.14, 7.48, 28.14], [-0.11, 5.43, 26.51], [-1.14, 7.48, 24.83], [0.02, 5.45, 23.19], [-1.24, 7.46, 21.58], [-0.14, 5.15, 19.77], [1.94, 6.45, 31.42], [2.97, 4.4, 29.83], [1.94, 6.45, 28.14], [2.97, 4.4, 26.51], [1.94, 6.45, 24.83], [3.16, 4.72, 22.78], [1.55, 6.66, 21.24], [2.74, 4.33, 19.7], [0.92, 3.37, 31.42], [-3.19, 6.46, 29.83], [0.92, 3.37, 28.14], [-3.19, 6.45, 26.51], [0.92, 3.37, 24.83], [-3.41, 6.27, 23.02], [0.99, 3.29, 21.54], [-2.71, 6.43, 19.56]], "largest_force_eV_per_A": 0.04}, "notes_on_the_results": {"warnings": ["The joined cell has rearranged, moving an atom of Ag in MgAg by 1.7 Å, and another search could end elsewhere."]}, "run_times": ["structure search with the learned potential PET-MAD and D3 (80 atoms): 137 s on 16 vCPUs (Intel Xeon).", "r²SCAN+rVV10 relaxation of a slab in our DFT code, 7 runs (40 to 80 atoms): 28 to 126 s each on 16 vCPUs (AMD EPYC, Intel Xeon).", "r²SCAN+rVV10 single point of a slab in our DFT code, 7 runs (40 to 80 atoms): 34 to 332 s each on 16 vCPUs (AMD EPYC, Intel Xeon)."]}